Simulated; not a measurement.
{"formula": "CoIn2Te4", "space_group": "I-42m", "property": "effective masses", "method": {"name": "r²SCAN+rVV10 without spin–orbit coupling or phonons, as the bare bands' conductivity masses, averaged over each edge's carriers at 300 K", "program": "The DFT code and BoltzTraP2 26.3.1", "known_error": "We have no test on magnets, whose masses depend strongly on the functional."}, "notes": ["A carrier's mass is the harmonic mean over directions.", "The distance to the next band is the least at one k-point, among the states within 0.1 eV of the edge.", "The masses are averaged over magnetic domains.", "Spin–orbit coupling on its heavy atoms can change the masses markedly.", "The moments are held in their order, which a real crystal may have lost at 300 K. Another order, even of nearly the same energy, can halve or double a heavy mass.", "The remaining notes are on the crystal's structure and ground state.", "Without a U, the gap in r²SCAN+rVV10 of a compound with moments on an open d shell can be several times too narrow.", "r²SCAN+rVV10 can choose the wrong magnetic order, or give one to a crystal that really has none.", "r²SCAN puts the magnetic metals Cr, Fe and Co too low in energy beside many of their compounds, so this crystal's energy above the hull may be too high."], "caution": "Some of these results are doubtful; see the notes after them.", "values": {"electron_mass_mₑ": 0.45, "electron_masses_by_direction_mₑ": {"in the ab plane": 0.53, "along c": 0.34}, "electron_density_of_states_mass_mₑ": 0.76, "effective_density_of_conduction_states_at_300_K_per_cm3": 1.6e+19, "distance_to_the_next_conduction_band_of_its_spin_eV": 0.27, "hole_mass_mₑ": 1.0, "hole_masses_by_direction_mₑ": {"in the ab plane": 1.2, "along c": 0.8}, "hole_density_of_states_mass_mₑ": 1.5, "effective_density_of_valence_states_at_300_K_per_cm3": 4.7e+19, "distance_to_the_next_valence_band_of_its_spin_eV": 0.06}, "structure": {"cell": {"a": 6.189, "c": 12.114}, "sites": [["Co", "2a", 0, 0, 0], ["In", "4d", 0, 0.5, 0.25], ["Te", "8i", 0.2417, 0.2417, 0.3949]], "relaxed_in": "r²SCAN+rVV10", "starting_structure": "a calculated one from the Alexandria database"}, "ground_state": {"method": "r²SCAN+rVV10", "program": "dft", "energy_above_hull_meV_per_atom": 43, "magnetic_order": "antiferromagnetic"}, "notes_on_the_results": {"notes": ["The gap of these bands, 0.89 eV, is well under HSE06's, 1.49, but HSE06 can overstate the gaps of such compounds, so either may be the nearer.", "The magnetic cell is twice as large as the crystal's primitive cell. That folds the bands, so the next band can be the same one, brought from another wavevector."]}, "run_times": {"this_property": ["r²SCAN+rVV10 single point with band energies, 6 runs (14 atoms, 108 k-points, spin-polarised): from 29 s (bands at 36 k-points) to 3.3 min (bands at 320 k-points) on 16 vCPUs (AMD EPYC), summing to 11 min.", "BoltzTraP2, band interpolation and Boltzmann transport (14 atoms, 12 bands, 724 irreducible k-points): 23 s on 4 vCPUs (AMD EPYC).", "Together these used 2.8 vCPU-hours."]}}